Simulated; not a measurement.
{"material": "amorphous SiO₂/largely crystalline HfO₂ with an oxide layer of 75% V and 25% Mg", "family": "dipole layers between amorphous silica and largely crystalline hafnia", "design": {"dopant": "Mg", "codopant": "V", "share": 75}, "added_cations_1e14_per_cm2": {"Mg": 1.81, "V": 5.44}, "method": "Learned potentials made this structure. NEP89 quenched the two films, and PET-MAD relaxed them, and then, with every mass set to 25 u, melted the middle of the stack at 5000 K, held it at 3200 K for 4.5 ps, cooled it to 1400 K in 9 ps and then to 100 K, and relaxed it. r²SCAN at 500 eV (PAW, Γ point, dipole correction) then relaxed it for up to 12 steps, towards 0.12 eV/Å. Atoms tagged 0 stayed where the potentials put them, and those tagged 2 moved as one body. The undoped stacks' and crystalline oxides' values were calculated beforehand in the DFT code, with the same PAW files. A threshold shift is the vacuum step of a blank, which is the same stack with a layer of HfO₂, less this stack's.", "check_against_measurements": "This method missed its check: for six elements, differences between mean shifts were 0.32 V off, where 0.25 was allowed and predicting no change gives 0.44. That supports a large change's direction, and not its size. The other quantities are unchecked. No measured shift was compared for V.", "limits": "There is no silicon channel, gate metal or fixed charge, and the layer was put at the interface by hand. The potentials have no explicit long-range electrostatics. PET-MAD's energies favour large dipoles more than r²SCAN's do, so it probably exaggerates differences between layers. The slab's free faces can set its gap. The melt's height is fixed by an assumed volume for each oxide, which the added thickness mostly repeats.", "note": "This is one small glass. Its step scatters from glass to glass by 0.6 to 1.2 V, depending on the layer, so only the mean of many is a prediction. A state's shares are as the DFT code divides it among the atoms, and another division would give other shares.", "zero_of_the_shifts": "The blank only adds HfO₂ to HfO₂, which should shift nothing, yet its vacuum step lies 0.26 ± 0.05 V from that of the stack with no layer, for an unknown cause. So the zero of these shifts is unsure by about that much, and those from the blank were mostly more negative than the measured ones. This layer's mean shift is negative from the blank and positive from the stack with no layer, so the calculation doesn't show which way it moves a threshold.", "threshold_shift_of_all_cells_V": {"mean": -0.154, "standard_error": 0.07, "cells": 122, "mean_from_the_stack_with_no_layer": 0.121}, "r2SCAN": {"vacuum_step_hafnia_less_silica_eV": -1.607, "slab_gap_eV": 1.57, "highest_filled_state_shares": {"Si": 0.04, "O": 0.95, "Hf": 0.0, "V": 0.0, "Mg": 0.01}, "lowest_empty_state_shares": {"Si": 0.0, "O": 0.24, "Hf": 0.02, "V": 0.74, "Mg": 0.0}, "threshold_shift_V": -0.246, "largest_force_left_eV_per_angstrom": 0.065, "dopants": {"Mg": {"effective_coordination_number": 4.28, "oxygen_bond_angstrom": 2.0, "share_of_its_oxygens_on_Si": 0.33, "share_of_its_oxygens_on_Hf": 0.33}, "V": {"effective_coordination_number": 3.94, "oxygen_bond_angstrom": 1.718, "share_of_its_oxygens_on_Si": 0.35, "share_of_its_oxygens_on_Hf": 0.39}}, "Si_O_Si_bridges": 41, "oxygens_on_one_Si": 14, "O_O_bonds": 0}, "structure_from_the_learned_potentials": {"cell_angstrom": [10.5, 10.5, 29.0], "elements": "Si Si Si O O O O O Si O O O O O O O O O Si O Si O O O Si O O O O O Si O Si O O Si Si O Si Si Si O O O Si O O O Si O O Si O Si Si O O O O O O O O Si O O O Si Si O Si Si Hf O O Hf Hf O Hf O O O O O O Hf O Hf O Hf Hf O O Hf Hf O O O O Hf O O Hf O O O O Hf Hf Hf O Hf O O O O O Hf O O O O O Hf O Hf Hf O Hf O O O Hf O Hf O O O O O Hf O O O O O O O O O V O O V O O O Mg O V O O O V Mg V O O V", "tags": "1010001100100101101101001010101101011000111101100110110100011001010110001221222122211212222212121222111211211122111121211121212211112222212111211111111111111111111111111", "positions_angstrom": [[4.218, 9.279, 12.377], [5.356, 6.507, 5.656], [5.195, 2.51, 8.827], [4.18, 5.397, 5.495], [1.628, 4.806, 5.424], [1.114, 8.47, 7.59], [4.99, 4.171, 8.732], [6.223, 6.4, 11.977], [8.049, 5.33, 5.868], [6.78, 2.412, 8.321], [0.077, 1.886, 12.797], [6.089, 2.103, 5.804], [2.906, 4.525, 7.719], [3.749, 3.97, 12.16], [0.042, 10.028, 5.792], [9.141, 3.492, 11.457], [6.408, 4.975, 14.234], [6.75, 5.894, 5.063], [3.798, 5.362, 8.764], [3.809, 9.581, 13.914], [1.043, 8.726, 5.998], [5.487, 7.72, 9.657], [2.514, 9.02, 5.439], [9.442, 9.755, 8.124], [0.474, 1.733, 9.309], [4.476, 9.098, 7.342], [3.433, 9.888, 11.079], [7.927, 3.803, 6.376], [1.131, 10.139, 12.162], [8.487, 1.21, 6.573], [10.171, 4.35, 10.5], [1.79, 0.935, 9.825], [0.017, 8.71, 8.748], [0.468, 7.839, 14.229], [3.513, 2.834, 5.782], [1.398, 0.982, 12.996], [9.343, 1.923, 11.728], [0.571, 7.324, 5.338], [4.574, 1.642, 6.156], [4.758, 7.742, 8.176], [5.02, 6.875, 10.994], [9.743, 1.215, 10.295], [4.676, 2.129, 10.339], [5.311, 1.924, 12.856], [0.358, 5.767, 5.777], [0.599, 3.3, 9.603], [0.975, 8.964, 10.007], [5.62, 6.753, 7.239], [9.351, 6.058, 8.302], [0.678, 5.303, 11.247], [9.091, 4.972, 9.439], [4.083, 9.208, 5.762], [3.931, 5.758, 10.38], [0.747, 4.187, 16.592], [9.804, 0.37, 6.996], [9.625, 7.429, 9.092], [4.896, 7.964, 5.037], [0.142, 5.61, 7.398], [4.504, 1.344, 7.76], [2.766, 1.633, 12.433], [4.071, 7.708, 11.993], [0.369, 1.413, 7.7], [4.37, 0.25, 5.338], [6.494, 6.494, 13.622], [9.456, 5.36, 5.041], [1.124, 3.055, 15.457], [3.315, 7.041, 8.343], [1.866, 10.085, 10.721], [4.075, 2.483, 11.874], [8.207, 6.273, 7.188], [3.06, 4.377, 6.096], [7.349, 2.369, 6.785], [9.918, 7.793, 18.583], [9.869, 5.233, 23.907], [6.373, 8.04, 23.962], [8.3, 5.107, 19.885], [1.123, 9.191, 23.531], [9.871, 10.483, 23.908], [8.12, 3.941, 23.536], [4.072, 9.279, 17.701], [1.121, 7.721, 22.141], [1.12, 5.197, 21.949], [2.87, 5.234, 23.902], [10.237, 1.117, 16.805], [7.773, 1.089, 18.065], [2.871, 1.358, 22.432], [2.823, 7.641, 16.088], [8.123, 9.19, 23.535], [6.368, 2.791, 23.963], [6.37, 1.354, 22.438], [1.12, 3.941, 23.53], [8.119, 2.47, 22.149], [6.356, 1.005, 20.309], [2.872, 6.607, 22.432], [4.51, 5.292, 19.851], [4.629, 10.447, 21.95], [6.397, 6.004, 20.266], [2.872, 8.044, 23.958], [4.626, 5.198, 21.951], [4.621, 3.941, 23.533], [2.861, 3.94, 20.086], [8.912, 9.539, 14.982], [1.061, 10.365, 19.818], [8.122, 7.72, 22.146], [10.019, 3.897, 19.82], [4.253, 4.555, 15.964], [8.12, 5.194, 21.952], [6.536, 7.566, 18.134], [4.528, 8.717, 15.603], [4.644, 10.25, 19.698], [4.624, 7.722, 22.144], [9.869, 1.355, 22.435], [2.823, 6.468, 20.275], [1.055, 1.722, 18.943], [9.493, 7.441, 16.418], [3.079, 1.15, 20.24], [8.12, 10.445, 21.953], [8.001, 10.24, 19.81], [6.37, 5.231, 23.91], [9.86, 9.138, 20.116], [0.902, 5.567, 15.768], [5.018, 3.613, 18.803], [1.119, 10.446, 21.948], [9.566, 2.334, 18.506], [9.874, 8.043, 23.959], [2.765, 7.88, 18.453], [4.625, 9.191, 23.533], [1.119, 2.47, 22.141], [1.187, 5.092, 19.772], [6.231, 8.944, 19.689], [9.562, 1.114, 20.219], [6.329, 8.724, 16.513], [6.372, 6.605, 22.436], [4.622, 2.472, 22.143], [9.87, 6.606, 22.434], [6.372, 10.481, 23.911], [2.872, 10.484, 23.901], [1.038, 9.128, 18.187], [2.869, 2.793, 23.956], [9.948, 6.401, 20.317], [3.02, 2.455, 18.679], [2.861, 9.17, 20.01], [9.871, 2.793, 23.96], [8.243, 6.509, 18.492], [9.787, 3.869, 17.151], [4.571, 6.772, 18.45], [4.89, 1.251, 18.245], [8.02, 1.202, 12.369], [2.588, 1.349, 16.907], [7.616, 3.359, 19.076], [1.707, 6.841, 14.939], [6.402, 2.925, 16.64], [8.279, 9.051, 18.133], [9.278, 7.949, 14.862], [5.791, 9.808, 12.278], [6.404, 5.826, 16.851], [7.996, 7.097, 13.92], [7.747, 10.184, 16.473], [1.456, 0.493, 14.547], [5.846, 4.588, 15.883], [5.383, 7.383, 14.403], [6.6, 0.425, 14.72], [1.796, 4.061, 17.845], [6.288, 2.389, 18.242], [2.443, 5.303, 11.918], [6.493, 0.706, 13.101], [2.52, 6.226, 13.694], [1.1, 6.566, 18.356], [1.196, 1.408, 15.983]]}, "structure_after_r2SCAN": {"cell_angstrom": [10.5, 10.5, 29.0], "elements": "Si Si Si O O O O O Si O O O O O O O O O Si O Si O O O Si O O O O O Si O Si O O Si Si O Si Si Si O O O Si O O O Si O O Si O Si Si O O O O O O O O Si O O O Si Si O Si Si Hf O O Hf Hf O Hf O O O O O O Hf O Hf O Hf Hf O O Hf Hf O O O O Hf O O Hf O O O O Hf Hf Hf O Hf O O O O O Hf O O O O O Hf O Hf Hf O Hf O O O Hf O Hf O O O O O Hf O O O O O O O O O V O O V O O O Mg O V O O O V Mg V O O V", "tags": "1010001100100101101101001010101101011000111101100110110100011001010110001221222122211212222212121222111211211122111121211121212211112222212111211111111111111111111111111", "positions_angstrom": [[4.331, 9.349, 12.209], [5.356, 6.507, 5.656], [5.202, 2.517, 8.804], [4.18, 5.397, 5.495], [1.628, 4.806, 5.424], [1.114, 8.47, 7.59], [5.004, 4.175, 8.7], [6.272, 6.346, 11.872], [8.049, 5.33, 5.868], [6.78, 2.412, 8.321], [0.277, 1.897, 12.697], [6.089, 2.103, 5.804], [2.906, 4.525, 7.719], [3.751, 3.972, 12.138], [0.042, 10.028, 5.792], [9.232, 3.498, 11.462], [6.408, 4.924, 14.099], [6.75, 5.894, 5.063], [3.817, 5.363, 8.738], [3.898, 9.64, 13.742], [1.043, 8.726, 5.998], [5.535, 7.721, 9.615], [2.514, 9.02, 5.439], [9.442, 9.755, 8.124], [0.526, 1.76, 9.284], [4.476, 9.098, 7.342], [3.543, 9.895, 10.887], [7.927, 3.803, 6.376], [1.307, 10.12, 12.093], [8.487, 1.21, 6.573], [10.201, 4.375, 10.462], [1.865, 0.989, 9.782], [0.017, 8.71, 8.748], [0.446, 7.85, 13.942], [3.513, 2.834, 5.782], [1.559, 0.947, 12.941], [9.484, 1.935, 11.709], [0.571, 7.324, 5.338], [4.574, 1.642, 6.156], [4.758, 7.742, 8.176], [5.069, 6.866, 10.932], [9.818, 1.218, 10.274], [4.716, 2.143, 10.317], [5.5, 2.055, 12.77], [0.358, 5.767, 5.777], [0.631, 3.329, 9.565], [1.002, 9.009, 9.968], [5.62, 6.753, 7.239], [9.351, 6.058, 8.302], [0.705, 5.357, 11.166], [9.08, 4.959, 9.424], [4.083, 9.208, 5.762], [3.957, 5.763, 10.352], [0.722, 4.199, 16.322], [9.804, 0.37, 6.996], [9.638, 7.423, 9.101], [4.896, 7.964, 5.037], [0.142, 5.61, 7.398], [4.504, 1.344, 7.76], [2.968, 1.565, 12.459], [4.183, 7.768, 11.911], [0.369, 1.413, 7.7], [4.37, 0.25, 5.338], [6.501, 6.446, 13.511], [9.456, 5.36, 5.041], [1.121, 2.99, 15.276], [3.315, 7.041, 8.343], [1.961, 10.107, 10.618], [4.177, 2.513, 11.85], [8.207, 6.273, 7.188], [3.06, 4.377, 6.096], [7.349, 2.369, 6.785], [9.869, 7.874, 18.351], [9.791, 5.32, 23.636], [6.294, 8.126, 23.692], [8.233, 5.178, 19.624], [1.044, 9.278, 23.261], [9.793, 10.569, 23.638], [8.042, 4.027, 23.265], [4.035, 9.336, 17.497], [1.043, 7.808, 21.87], [1.041, 5.283, 21.678], [2.792, 5.32, 23.632], [10.145, 1.102, 16.63], [7.703, 1.136, 17.831], [2.793, 1.444, 22.162], [2.745, 7.696, 15.877], [8.045, 9.276, 23.265], [6.29, 2.877, 23.693], [6.292, 1.44, 22.167], [1.042, 4.028, 23.26], [8.04, 2.556, 21.879], [6.282, 1.123, 20.015], [2.794, 6.694, 22.162], [4.437, 5.362, 19.586], [4.551, 10.533, 21.68], [6.327, 6.109, 19.972], [2.794, 8.13, 23.688], [4.548, 5.284, 21.68], [4.543, 4.027, 23.262], [2.778, 4.03, 19.853], [8.875, 9.552, 14.724], [0.993, 10.465, 19.554], [8.043, 7.807, 21.876], [9.95, 3.999, 19.533], [4.199, 4.551, 15.77], [8.042, 5.28, 21.682], [6.478, 7.597, 17.944], [4.505, 8.705, 15.409], [4.556, 10.302, 19.433], [4.545, 7.808, 21.874], [9.79, 1.441, 22.165], [2.748, 6.554, 20.008], [0.976, 1.849, 18.724], [9.551, 7.52, 16.201], [3.001, 1.226, 19.98], [8.042, 10.531, 21.682], [7.937, 10.304, 19.564], [6.292, 5.318, 23.639], [9.803, 9.229, 19.879], [0.866, 5.545, 15.445], [4.957, 3.65, 18.622], [1.041, 10.533, 21.678], [9.489, 2.414, 18.253], [9.796, 8.129, 23.688], [2.688, 7.951, 18.22], [4.546, 9.278, 23.263], [1.04, 2.556, 21.871], [1.114, 5.176, 19.506], [6.175, 9.034, 19.466], [9.487, 1.198, 19.963], [6.289, 8.747, 16.319], [6.294, 6.691, 22.166], [4.543, 2.558, 21.873], [9.792, 6.692, 22.164], [6.293, 10.568, 23.641], [2.794, 10.57, 23.631], [0.979, 9.22, 17.942], [2.791, 2.88, 23.686], [9.881, 6.487, 20.06], [2.966, 2.554, 18.452], [2.781, 9.248, 19.775], [9.793, 2.879, 23.69], [8.211, 6.57, 18.224], [9.753, 3.892, 16.865], [4.49, 6.836, 18.19], [4.805, 1.31, 17.988], [8.196, 1.195, 12.391], [2.516, 1.314, 16.792], [7.56, 3.422, 18.858], [1.671, 6.882, 14.712], [6.35, 2.949, 16.476], [8.228, 9.107, 17.904], [9.28, 7.972, 14.637], [5.887, 9.924, 12.128], [6.339, 5.822, 16.698], [7.999, 7.05, 13.796], [7.724, 10.201, 16.245], [1.489, 0.396, 14.472], [5.797, 4.576, 15.729], [5.379, 7.335, 14.269], [6.619, 0.481, 14.618], [1.763, 4.14, 17.582], [6.233, 2.382, 18.075], [2.469, 5.297, 11.817], [6.607, 0.776, 13.006], [2.576, 6.319, 13.512], [1.037, 6.637, 18.088], [1.14, 1.359, 15.851]]}, "run_times": ["melt and quench of 2 cells with the learned potential PET-MAD, 64 runs (169 atoms): 4,422 to 5,879 s each on 4 vCPUs (AMD EPYC).", "r²SCAN relaxation, 128 runs (169 atoms): 109 to 1,428 s each on 16 vCPUs (AMD EPYC, Intel Xeon).", "HSE06 single point, 4 runs (169 atoms): 686 to 1,022 s each on 16 vCPUs (AMD EPYC)."]}